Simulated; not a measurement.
{"material": "amorphous Ti₆₂Zr₃₈ oxide", "nominal_atomic_percent": {"O": 66.67, "Ti": 20.67, "Zr": 12.67}, "how_its_cells_were_made": "The learned potential PET-MAD-S 1.6 cooled 6 melts of about 102 atoms (starting temperature 3300 to 3900 K) at 73 to 86 K/ps, with its pressure corrected to DFT's, to 45% of their starting temperature, and then to 300 K in a few ps. VASP, in r²SCAN+rVV10 without spin, then relaxed each glass's atoms and volume at 0 K. Springs kept the hot anions from pairing. So fast a quench leaves more disorder than a real glass has, and the composition may really crystallise or unmix.", "cell": "Number 5 of 6. One cell's values scatter about the glass's.", "atoms_in_the_cell": {"O": 66, "Ti": 21, "Zr": 12}, "structure": {"method": "A learned potential's quench, last relaxed in r²SCAN+rVV10 by our DFT code.", "cubic_cell_side_angstrom": 10.45, "positions_angstrom": {"O": [[9.87, 6.49, 0.31], [0.97, 8.51, 4.75], [2.01, 8.5, 1.89], [4.23, 5.48, 5.96], [5.18, 4.06, 9.21], [0.23, 8.95, 7.98], [8.78, 3.95, 9.78], [10.17, 2.75, 5.44], [5.87, 0.11, 4.72], [7.13, 5.82, 8.17], [10.0, 8.33, 2.45], [7.18, 6.17, 0.4], [1.63, 0.57, 8.43], [4.84, 7.56, 7.41], [3.54, 9.34, 5.54], [0.65, 2.83, 3.14], [2.37, 7.35, 6.67], [10.41, 5.82, 2.69], [4.37, 2.75, 6.54], [1.29, 0.69, 1.15], [6.0, 1.07, 9.41], [3.1, 9.06, 8.49], [0.99, 3.85, 0.16], [7.66, 0.22, 0.56], [3.69, 10.34, 0.44], [7.56, 4.73, 2.6], [5.77, 7.65, 4.67], [10.18, 9.35, 0.06], [4.35, 6.48, 10.07], [4.6, 4.43, 1.41], [5.33, 1.3, 1.78], [6.04, 8.91, 1.53], [8.9, 1.11, 8.51], [9.54, 0.68, 3.59], [2.61, 4.62, 3.74], [6.89, 3.06, 0.52], [2.39, 5.83, 1.38], [4.03, 2.1, 4.07], [8.84, 8.25, 5.69], [7.12, 2.95, 8.14], [4.14, 9.66, 3.09], [10.08, 6.02, 5.21], [6.82, 9.52, 7.13], [7.22, 2.36, 3.72], [7.35, 5.55, 5.43], [5.19, 4.6, 3.81], [5.69, 8.83, 9.67], [0.34, 2.84, 8.04], [7.62, 9.78, 3.16], [8.14, 1.17, 6.1], [5.25, 6.78, 2.3], [10.27, 6.42, 8.09], [7.99, 7.07, 3.18], [3.44, 2.45, 9.12], [9.11, 4.39, 7.16], [0.02, 0.12, 6.06], [4.66, 0.59, 7.32], [3.22, 7.13, 3.93], [1.56, 7.63, 9.96], [2.32, 1.05, 5.95], [8.39, 8.11, 8.45], [2.76, 2.72, 1.38], [2.24, 5.04, 8.75], [9.48, 1.8, 0.89], [1.86, 0.29, 3.61], [2.05, 3.8, 5.96]], "Ti": [[9.07, 2.6, 7.1], [0.76, 2.49, 1.34], [7.0, 4.61, 9.42], [5.31, 2.4, 8.26], [9.85, 7.64, 4.27], [4.25, 0.8, 5.49], [8.02, 1.85, 10.07], [7.64, 0.83, 4.37], [5.88, 9.04, 3.43], [8.63, 5.98, 1.88], [0.51, 1.17, 4.62], [5.29, 9.3, 7.94], [6.59, 5.98, 3.98], [5.73, 7.29, 0.51], [2.49, 8.83, 3.63], [3.79, 3.91, 5.12], [9.93, 7.86, 9.31], [4.02, 7.24, 5.74], [0.96, 7.04, 1.39], [5.64, 10.42, 0.43], [3.77, 5.66, 2.62]], "Zr": [[1.79, 9.52, 6.77], [0.03, 4.62, 8.96], [6.03, 3.19, 2.31], [8.82, 9.87, 7.26], [0.69, 4.39, 4.51], [1.84, 9.81, 10.04], [8.55, 6.42, 6.87], [3.27, 0.99, 2.2], [2.22, 2.32, 7.55], [3.27, 4.13, 10.35], [3.03, 6.96, 8.58], [9.28, 10.19, 1.72]]}}, "density": {"method": "The volume that VASP's r²SCAN+rVV10 gave after the learned potential's quench.", "known_error": "It was 4% from the measured density (root mean square) in 45 oxide glasses and dense films.", "g_per_cm3": 4.59}, "thermal_conductivity": {"method": "Calculated by the harmonic theory of Allen and Feldman, in r²SCAN+rVV10 without spin, by our plane-wave PAW DFT code. That relaxed the cell's atoms again at its volume, to 0.003 eV/Å, and found its force constants by perturbation theory, at 500 eV and Γ. They were interpolated to 4×4×4 wavevectors, with the long-ranged forces of the Born charges. A mode's diffusivity sums its couplings to the others by the heat flux, and we gave that sum's delta function a Gaussian's standard deviation of 1.2 meV, which is four spacings of the lower half of the modes. The modes have Bose–Einstein statistics, and the structure is frozen at every temperature. Anharmonicity, the long free paths of sound waves, any electrons' heat and a film's interfaces are left out.", "known_error": "It usually reads low, and it failed its check on films. For about 55 bulk oxide glasses at room temperature, it gave a median 0.8 of the measured value, and 0.65 to 1.1 for eight in ten. About a quarter of those were measured as diffusivities, which we multiplied by our own heat capacities. For 19 oxide and nitride films the median was 0.8 too, but that range was 0.5 to 1.6, and it predicted the changes between one laboratory's films no better than assuming none. In–Zn and In–Ga–Zn oxides read 0.45 to 0.75, and no oxide of Hf or Zr could be checked. Other temperatures are nearly unchecked, and the cold values can be much lower still, as Si₃N₄'s was at 100 K.", "at_300_k_w_per_m_k": 1.16, "along_x_y_and_z_at_300_k_w_per_m_k": [1.09, 1.17, 1.22], "by_temperature_w_per_m_k": {"100 K": 0.517, "150 K": 0.764, "200 K": 0.943, "250 K": 1.07, "300 K": 1.16, "400 K": 1.27, "500 K": 1.34, "600 K": 1.37}}, "dielectric_response": {"method": "Perturbation theory in r²SCAN+rVV10 by our DFT code, on a shifted 2×2×2 mesh, with the ions' part from the harmonic modes at Γ. One soft mode can dominate that part in a cell.", "known_error": "These weren't themselves checked against measurements. In 356 oxide cells both constants were a median 2% above those of a method in VASP, whose static constant erred by about 25% against measured oxides. That one was 1.6 to 1.8 times too high for five of nine films with much La or Zr, and only 0.4 to 0.6 of the four highest measured constants, those of Nb₂O₅, SrTa₂O₆, LaLuO₃ and a bismuth borate.", "electronic_dielectric_constant": 5.38, "static_dielectric_constant": 28.3, "mean_born_charges_e": {"O": -2.66, "Ti": 5.18, "Zr": 5.57}}, "run_times": ["r²SCAN+rVV10 relaxation, perturbation theory with a field and Allen–Feldman sums in our DFT code (99 atoms): 506 s on 16 vCPUs (AMD EPYC)."]}